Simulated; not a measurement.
{"formula": "BaSn(OH)6", "space_group": "P2_1/c", "property": "refractive index and optical absorption", "method": {"name": "r²SCAN by independent particles, moved to HSE06's gap, without excitons, local fields, phonons or spin–orbit coupling", "program": "dft", "known_error": "In our tests on 54 crystals with direct gaps over 1.2 eV, it missed the refractive index measured below the gap by 3% on average, while Abbe numbers were about a quarter too high, and absorption near the edge was often only half the measured."}, "notes": ["The remaining notes are on the crystal's structure and ground state.", "The gap in r²SCAN is typically 20 to 30% too narrow, by our tests."], "structure": {"cell": {"a": 9.355, "b": 6.379, "c": 11.018, "beta": 118.21}, "sites": [["Ba", "4e", 0.1793, 0.0036, 0.7173], ["Sn", "2a", 0, 0, 0], ["Sn", "2d", 0.5, 0, 0.5], ["O", "4e", 0.0432, 0.5966, 0.693], ["O", "4e", 0.0902, 0.7124, 0.9807], ["O", "4e", 0.2213, 0.1486, 0.0817], ["O", "4e", 0.2872, 0.1583, 0.3944], ["O", "4e", 0.3729, 0.7167, 0.4549], ["O", "4e", 0.4941, 0.0213, 0.6885], ["H", "4e", 0.1308, 0.5121, 0.7635], ["H", "4e", 0.185, 0.729, 0.9662], ["H", "4e", 0.261, 0.2213, 0.4632], ["H", "4e", 0.3088, 0.0714, 0.1568], ["H", "4e", 0.4243, 0.6219, 0.5318], ["H", "4e", 0.4912, 0.1695, 0.7055]], "relaxed_in": "r²SCAN", "starting_structure": "a measured one from the Crystallography Open Database"}, "values": {"refractive_index_at_long_wavelengths": 1.65, "electronic_permittivity": 2.71, "refractive_index_at_589_nm": 1.66, "refractive_index_at_589_nm_by_polarisation": {"at 10° from a": 1.66, "along b": 1.66, "at 39° from c": 1.67}, "birefringence_at_long_wavelengths": 0.014, "birefringence_at_589_nm": 0.014, "abbe_number": 59, "onset_of_direct_absorption_at_1_per_μm_eV": 5.99, "onset_above_band_gap_eV": 0.34, "onset_of_direct_absorption_at_10_per_μm_eV": 6.75, "direct_absorption_at_589_nm_per_μm": 0, "efficiency_of_an_ideal_solar_cell_0.5_μm_thick_by_direct_absorption_percent": 0.0}, "ground_state": {"method": "r²SCAN", "program": "dft", "energy_above_hull_meV_per_atom": 0, "magnetic_order": "none"}, "notes_on_the_results": {"notes": ["Every transition is moved up by 1.17 eV, which makes the least direct gap 5.69 eV, as in HSE06. The band gap in HSE06 is 5.65 eV, and without phonons nothing is absorbed between the two.", "The transition across r²SCAN's least direct gap, at Γ, is forbidden or nearly so: its Kane energy 2|p|²/m is under 0.01 eV. The first transition at that point whose mean Kane energy is 1 eV or more lies 0.30 eV higher.", "Some polarisation reaches 1 per μm at 5.93 eV, and at 6.03 eV all of them do, a spread of 0.10 eV.", "Up to 13 eV, the mean ε₂, smoothed, has peaks of 1.8 at 8.9 eV and 2.7 at 10.8 eV.", "The onsets share the error of HSE06's gap. In our tests on crystals other than halides to which it gave 4 to 6 eV, HSE06 missed 14 measured band gaps by 0.4 eV on average, nearly always too narrow, and 28 edges of absorption by as much, either way."]}, "run_times": {"this_property": ["HSE06 single point with band energies (56 atoms, 12 k-points, bands at 1 k-point): 2.3 min on 16 vCPUs (AMD EPYC).", "r²SCAN single point with independent-particle optics, 2 runs (56 atoms, 36 k-points): 16 s (1 k-point for the optics, 113 empty bands) and 17 min (158 empty bands) on 16 vCPUs.", "Together these used 5.2 vCPU-hours."]}}